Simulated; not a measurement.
{"formula": "Li5La5Si4N12", "space_group": "P-4b2", "property": "point defect", "of": {"defect": "Al on Si's site"}, "method": {"name": "HSE06 supercell at one k-point, with the atoms held where r²SCAN left them after a search in PBEsol, and corrected for its size", "program": "VASP 6.6.1, with our DFT code for the band gap and the permittivities, and pydefect 0.10.1 for the correction", "known_error": "Only two deep acceptors' levels were checked, which were 0.06 and 0.13 eV deeper than measured; it binds localised holes less deeply than our study in r²SCAN, by up to 2 eV in the widest gaps."}, "notes": ["Charges from +3 to −1 were calculated, in a supercell of 104 atoms whose images lie 11.2 Å apart. There, at one mean-value k-point, away from Γ, VASP relaxed 16 defect structures with PBEsol, and then, with r²SCAN, the best at each charge that the defect held. A relaxation stops, often at its first step in the second functional, once it is predicted to gain under 4 meV more in the first or 8 meV in the second, and that gain is counted. One that runs out of steps may have up to 50 meV left. The size correction (after Kumagai and Oba) uses a static permittivity of 17.3 to 18.5 by axis.", "VASP then ran HSE06 on six of the defect's structures and on the perfect cell, with the atoms held. Those are the states that were stable in r²SCAN or might become so, and the hybrid hasn't tested any other charge. The valence-band top is the perfect cell's highest level, moved by r²SCAN's step from its k-point to the true top, and the gap of 3.5 eV is HSE06's by our DFT code.", "Only the nearest neighbours are listed, so longer bonds may be left out.", "The remaining notes are on the crystal's structure and ground state.", "The gap in r²SCAN is typically 20 to 30% too narrow, by our tests."], "caution": "Some of these results are doubtful; see the notes after them.", "structure": {"cell": {"a": 11.043, "c": 5.586}, "sites": [["Li", "2c", 0, 0.5, 0], ["Li", "8i", 0.1153, 0.293, 0.1443], ["La", "2d", 0, 0.5, 0.5], ["La", "8i", 0.1178, 0.8773, 0.2672], ["Si", "8i", 0.1105, 0.7323, 0.7628], ["N", "4g", 0.2128, 0.7128, 0], ["N", "4h", 0.1722, 0.6722, 0.5], ["N", "8i", 0.0301, 0.3325, 0.8051], ["N", "8i", 0.1062, 0.8909, 0.734]], "relaxed_in": "r²SCAN", "starting_structure": "a calculated one from the Materials Project"}, "values": {"host_band_gap_eV": 3.54, "stable_charges": null, "transition_levels": [{"charges": "+2/0", "above_valence_band_eV": null, "below_conduction_band_eV": null}, {"charges": "0/-1", "above_valence_band_eV": 0.66, "below_conduction_band_eV": 2.88}]}, "ground_state": {"method": "r²SCAN", "program": "our DFT code", "energy_above_hull_meV_per_atom": 0, "magnetic_order": "none"}, "notes_on_the_results": {"notes": ["At a charge of +1 it was run only without spin, between two states that have spin. So a lower state there may have been missed, and the level that skips it isn't settled.", "As the Fermi level rises through the gap, the defect's charge seems to go from +2 to 0, then −1. (+2/0) isn't settled, and came out 0.27 eV above the valence-band top and 3.27 eV below the conduction-band bottom. It takes more than one electron at once (negative U), and there the charge +1 lies 0.19 eV higher. (0/−1) lies 0.66 eV above the valence-band top and 2.88 eV below the conduction-band bottom.", "Counting from the valence-band top, the study from r²SCAN's energies, in the same gap, has (0/−1) at 0.74 eV. That study's energy at a charge of 0 isn't plain r²SCAN's, whose self-interaction tends to spread a carrier. The trapped hole's energy is taken from its orbital, as calculated in the same structure without that carrier.", "At a charge of −1, it has 4 N at 1.84 to 1.89 Å, where Si had 4 N at 1.73 to 1.76 Å. At a charge of 0, with one unpaired electron and 56% of the atoms' spin on one N, it has 4 N at 1.83 to 1.88 Å, where Si had 4 N at 1.73 to 1.76 Å. At a charge of +2, with one unpaired electron and 72% of the atoms' spin on two N, it has 4 N at 1.76 to 1.91 Å, where Si had 4 N at 1.73 to 1.76 Å, and lies 0.3 Å off the site, and one N atom has moved 1.8 Å off its site, and two N have formed a bond of 1.46 Å.", "At a charge of +3, HSE06 leaves a force of 1.7 eV/Å, net of any in the perfect cell, on an atom of a localised state that misses being stable by 0.34 eV, so that state might gain up to some tenths of an eV by relaxing. With self-interaction taken out, the study in r²SCAN traps a hole 0.74 eV from the valence-band top, at a charge of 0. Methods can differ by half an eV or more on such a carrier, even on one structure.", "Much of the conduction-band bottom lies on La, whose 4f levels r²SCAN misplaces, so the defect's levels are less sure than usual. That near the valence-band top, and at so high a charge, (+2/0) may not lie in the gap at all, given the error of the correction for the cell's size.", "No starting structure put a second hole into the first one's distortion, so a state with two may lie lower than any here, which would deepen its level or add one.", "HSE06 often makes so wide a gap too narrow, by a few tenths of an eV or, in the widest, by over 2 eV, so levels may lie further from one edge or both than is given, and one just inside the true gap may be missed."]}, "run_times": {"this_property": ["Our DFT code, r²SCAN single point (52 atoms, 12 k-points): 20 s on 4 vCPUs (Intel Xeon).", "Our DFT code, HSE06 single point with band energies (52 atoms, 12 k-points, bands at 2 k-points): 3.7 min on 32 vCPUs (Intel Xeon).", "Our DFT code, r²SCAN single point with band energies (52 atoms, 32 k-points, bands at 4 k-points): 20 s on 16 vCPUs (Intel Xeon).", "Our DFT code, r²SCAN DFPT Γ-point phonons, permittivity and Born charges with their ground state (52 atoms, 24 k-points, further k-points of its own for the field's response): 1.8 min on 16 vCPUs (AMD EPYC).", "pydefect, finite-size charge corrections, 27 runs: 2 to 8 s each on 4 vCPUs (AMD EPYC), summing to 79 s.", "Its runs, timed or not, include those on the perfect crystal, and the semilocal search for the defect's structures."]}}